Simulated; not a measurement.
{"property": "binding energies and charge levels of a defect pair", "host": "monoclinic ZrO₂", "formula": "ZrO2", "space_group": "P2_1/c", "defect": "Cl on a site of O next to a vacancy of O", "symbol": "Cl_O–v_O", "method": "The defects' values and the gaps are calculated by DFT, and not measured. The main ones are the hybrid HSE06's, with PBE0's and r²SCAN's beside them where those were obtained. The program is the DFT code, a plane-wave PAW code, at 420 eV, with one mean-value k-point in each supercell. In every functional the cell is held at r²SCAN's lattice, and the host's sites and the distances between them are r²SCAN's. At each charge r²SCAN relaxed many starts in the small cell (sites, bonds made or broken, spins and random moves), and the best of those in the main cell. HSE06 then relaxed the best few at the charges that might be stable, with further starts where a carrier might settle on one atom. PBE0, whose gap is wider, relaxed HSE06's lowest states again. Charged cells have Kumagai and Oba's correction (Phys. Rev. B 89, 195205), by our own code, with the static permittivity. Band edges are the perfect crystal's in the same functional, a hybrid's from a coarse mesh plus r²SCAN's change to a fine one, and they aren't shifted to the measured gap. As a check of the size, r²SCAN's lowest structures were relaxed again in the large cell. There is no spin–orbit coupling, dispersion term or vibrational energy. Each run's spin is collinear and fixed. Open shells with no net spin were tried only on dangling bonds in a covalent crystal, or where some moments had turned over by themselves. Holes on separate anions were mostly tried only with parallel spins, so their net spin is undecided.", "known_error": "Against 60 measured levels of pairs, most of them in Si and none a deep one in an oxide, this method's HSE06 missed by 0.09 eV on average and by at most 0.42, so close levels or spins may be in the wrong order, and 14 of the 60 came out metastable or at or beyond a band's edge. Against 18 measured binding energies HSE06 missed by 0.21 eV on average and by at most 0.74, nearly always binding too strongly. Other functionals' values weren't checked against measurements. Levels in wide-gap oxides and nitrides are probably less sure, since they move with the share of exact exchange. The large cell moved about 95% of r²SCAN's levels and bindings by 0.09 eV or less, though it tends to move a layered host's further. Searching 61 defects again, with three times the random moves, found a lower state in HSE06 for 5 of them, by 0.2 to 0.5 eV, and at 7 of 183 stable charges.", "definitions": "The two parts are nearest neighbours of their kinds of site, and an interstitial lies beside its partner or on an atom beside it. A binding energy is the separate parts' energy less the pair's, so it's positive where they attract. At a fixed charge the parts share it in the cheapest way that their counted states allow, which may leave a hole (h⁺) or an electron (e⁻) to the crystal. At a given Fermi level each has its own stable charge, and electrons come and go at that level. A neutral defect is the lowest of its neutral state and its charged ones with their carriers given to the crystal, at the band's edge or self-trapped. Each charge has the lowest sites, shape and spin that were found for it, so a level may join states on unlike sites. Levels are thermodynamic. Stable charges, structures and unlabelled values are HSE06's. A level at or just beyond an edge is of a localised state, and may lie inside the real gap, above all where HSE06's is too narrow. Another functional's values are for the same charges, from its own valence band, and may lie outside its own gap. They're left out where no such state was obtained in it, or its lowest isn't counted. A state isn't counted if a carrier has over 30% of its weight spread on the far half of the atoms, so shallow, hydrogen-like levels are missing, and such a donor or acceptor shows as charged across the gap. Nor is one in which the host breaks down at an extreme charge, by joining its anions with more holes than the parts bring or by further atoms leaving their sites, though most that have a milder charge's shape do count, as do most pairs with v_O at +2. Such states weren't searched in full. A state's energy is its cell's less the perfect cell's, with its electrons exchanged at the valence band's top and no reservoir for its atoms. Its nearest atoms are in Å from its middle. An atom's moment is the spin in its share of the cell, which can be a neighbour's dangling bond's. A small v is a vacancy.", "notes_with_values_in_HSE06_unless_they_name_another_method": ["Some of these results are doubtful; see the notes after them."], "band_gap_eV": {"HSE06": 5.21, "PBE0": 5.97, "r2SCAN": 4.16}, "binding_energies": {"at_fixed_charge": [{"reaction": "Cl_O(+3) + v_O(+2) → Cl_O–v_O(+5)", "doubt": "Undecided, since in HSE06 it would move by -0.5 eV with the rearranged states that aren't counted.", "binding_eV": {"HSE06": -0.17, "PBE0": -0.18, "r2SCAN": -0.25, "r2SCAN_in_the_large_cell": -0.29}}, {"reaction": "Cl_O(+1) + v_O(+2) → Cl_O–v_O(+3)", "binding_eV": {"HSE06": 0.49, "PBE0": 0.48, "r2SCAN": 0.44, "r2SCAN_in_the_large_cell": 0.48}}, {"reaction": "Cl_O(+1) + v_O(+1) → Cl_O–v_O(+2)", "binding_eV": {"HSE06": 0.28, "PBE0": 0.28, "r2SCAN": 0.29, "r2SCAN_in_the_large_cell": 0.31}}, {"reaction": "Cl_O(+1) + v_O(0) → Cl_O–v_O(+1)", "binding_eV": {"HSE06": 0.21, "PBE0": 0.19, "r2SCAN": 0.25, "r2SCAN_in_the_large_cell": 0.27}}, {"reaction": "Cl_O(0) + v_O(0) → Cl_O–v_O(0)", "binding_eV": {"HSE06": 0.36, "PBE0": 0.36, "r2SCAN": 0.37, "r2SCAN_in_the_large_cell": 0.38}}, {"reaction": "Cl_O(0) + v_O(-1) → Cl_O–v_O(-1)", "binding_eV": {"HSE06": 0.33, "PBE0": 0.33, "r2SCAN": 0.33, "r2SCAN_in_the_large_cell": 0.33}}, {"reaction": "Cl_O(-1) + v_O(-1) → Cl_O–v_O(-2)", "binding_eV": {"HSE06": 0.29, "PBE0": 0.3, "r2SCAN": 0.24, "r2SCAN_in_the_large_cell": 0.24}}], "by_fermi_level_in_HSE06": [{"fermi_level": "the host's own trapped hole's", "reaction": "Cl_O(+3) + v_O(+2) → Cl_O–v_O(+5)", "doubt": "Undecided, since in HSE06 it would move by -0.5 eV with the rearranged states that aren't counted.", "binding_eV": {"HSE06": -0.17}}, {"fermi_level": "mid-gap", "reaction": "Cl_O(+1) + v_O(+2) → Cl_O–v_O(+3)", "binding_eV": {"HSE06": 0.49}}, {"fermi_level": "the conduction band's bottom", "reaction": "Cl_O(-1) + v_O(-1) → Cl_O–v_O(-2)", "binding_eV": {"HSE06": 0.29}}], "between_neutral_defects_in_HSE06": {"binding_eV": {"HSE06": 0.36}, "with_their_carriers_in_the_crystal": []}}, "stable_charges_in_HSE06": [5, 3, 2, 1, 0, -1, -2], "charge_transition_levels": [{"transition": "(+5/+3)", "above_valence_band_eV": {"HSE06": 0.22, "PBE0": 0.6, "r2SCAN": -0.53, "r2SCAN_in_the_large_cell": -0.56}, "below_conduction_band_in_HSE06_eV": 4.98}, {"transition": "(+3/+2)", "above_valence_band_eV": {"HSE06": 3.86, "PBE0": 4.24, "r2SCAN": 3.01, "r2SCAN_in_the_large_cell": 3.03}, "below_conduction_band_in_HSE06_eV": 1.35}, {"transition": "(+2/+1)", "above_valence_band_eV": {"HSE06": 4.1, "PBE0": 4.5, "r2SCAN": 3.37, "r2SCAN_in_the_large_cell": 3.37}, "below_conduction_band_in_HSE06_eV": 1.1}, {"transition": "(+1/0)", "above_valence_band_eV": {"HSE06": 4.7, "PBE0": 5.09, "r2SCAN": 3.93, "r2SCAN_in_the_large_cell": 3.93}, "below_conduction_band_in_HSE06_eV": 0.51}, {"transition": "(0/-1)", "above_valence_band_eV": {"HSE06": 5.0, "PBE0": 5.41, "r2SCAN": 4.18, "r2SCAN_in_the_large_cell": 4.2}, "below_conduction_band_in_HSE06_eV": 0.21}, {"transition": "(-1/-2)", "above_valence_band_eV": {"HSE06": 5.14, "PBE0": 5.54, "r2SCAN": 4.3, "r2SCAN_in_the_large_cell": 4.31}, "below_conduction_band_in_HSE06_eV": 0.07}], "levels_of_metastable_charges_between": [{"transition": "(+5/+4)", "above_valence_band_eV": {"HSE06": 0.45, "r2SCAN": -0.51}, "below_conduction_band_in_HSE06_eV": 4.76}, {"transition": "(+4/+3)", "above_valence_band_eV": {"HSE06": 0.0, "r2SCAN": -0.55}, "below_conduction_band_in_HSE06_eV": 5.21}], "parts_alone": {"Cl_O": {"stable_charges_in_HSE06": [3, 1, 0, -1], "charge_transition_levels": [{"transition": "(+3/+1)", "above_valence_band_eV": {"HSE06": 0.55, "PBE0": 0.93, "r2SCAN": -0.18, "r2SCAN_in_the_large_cell": -0.17}, "below_conduction_band_in_HSE06_eV": 4.65}, {"transition": "(+1/0)", "above_valence_band_eV": {"HSE06": 4.86, "PBE0": 5.26, "r2SCAN": 4.05, "r2SCAN_in_the_large_cell": 4.04}, "below_conduction_band_in_HSE06_eV": 0.35}, {"transition": "(0/-1)", "above_valence_band_eV": {"HSE06": 5.1, "PBE0": 5.52, "r2SCAN": 4.22, "r2SCAN_in_the_large_cell": 4.22}, "below_conduction_band_in_HSE06_eV": 0.11}], "levels_of_metastable_charges_between": [{"transition": "(+3/+2)", "above_valence_band_eV": {"HSE06": 0.73, "PBE0": 1.1, "r2SCAN": -0.15, "r2SCAN_in_the_large_cell": -0.14}, "below_conduction_band_in_HSE06_eV": 4.48}, {"transition": "(+2/+1)", "above_valence_band_eV": {"HSE06": 0.37, "PBE0": 0.75, "r2SCAN": -0.22, "r2SCAN_in_the_large_cell": -0.21}, "below_conduction_band_in_HSE06_eV": 4.83}]}, "v_O": {"stable_charges_in_HSE06": [2, 1, 0, -1], "charge_transition_levels": [{"transition": "(+2/+1)", "above_valence_band_eV": {"HSE06": 3.66, "PBE0": 4.04, "r2SCAN": 2.86, "r2SCAN_in_the_large_cell": 2.86}, "below_conduction_band_in_HSE06_eV": 1.55}, {"transition": "(+1/0)", "above_valence_band_eV": {"HSE06": 4.03, "PBE0": 4.41, "r2SCAN": 3.33, "r2SCAN_in_the_large_cell": 3.33}, "below_conduction_band_in_HSE06_eV": 1.18}, {"transition": "(0/-1)", "above_valence_band_eV": {"HSE06": 4.97, "PBE0": 5.37, "r2SCAN": 4.14, "r2SCAN_in_the_large_cell": 4.15}, "below_conduction_band_in_HSE06_eV": 0.24}], "levels_at_or_just_beyond_an_edge_in_HSE06": [{"transition": "(-1/-2)", "above_valence_band_eV": {"HSE06": 5.28, "PBE0": 5.69, "r2SCAN": 4.4, "r2SCAN_in_the_large_cell": 4.41}, "below_conduction_band_in_HSE06_eV": -0.07, "below_conduction_band_in_PBE0_eV": 0.28}]}}, "states": [{"method": "HSE06", "charge": 5, "stable_for_fermi_levels_eV": [0.0, 0.22], "net_spin_μB": 0, "structure": "One Cl lies between the sites, with 1 O at 1.63 Å and 4 Zr at 2.52 to 2.97 Å. A 3-fold site of O is empty, 1.15 Å from the Cl. A 3-fold site of O is empty, 2.06 Å from the Cl. The two empty sites are 2.85 Å apart. Of the host's other atoms, these have drawn apart: O–Zr from 2.16 to 2.92 Å.", "energy_eV": {"HSE06": 47.606}, "of_which_Kumagai_Oba_correction_eV": 1.967, "nearest_atoms": ["Cl -0.14 0.20 0.52", "O -0.04 0.26 2.15", "O -2.13 -1.81 -1.53", "O 0.68 0.30 -1.94", "Zr -0.98 -0.66 -2.80", "Zr -1.51 -3.11 0.08", "Zr -1.59 2.43 -0.10", "Zr 1.23 2.11 2.20", "O -0.58 2.87 1.74", "O 2.61 0.82 1.09", "Zr 2.05 -0.36 -0.59", "O -2.58 0.73 1.20", "O 0.36 -3.88 0.16", "O -0.68 -2.25 1.79", "O -0.18 3.69 -0.80", "O 0.28 -2.15 -3.36", "O -2.06 0.88 -1.46", "Zr -2.01 -0.84 2.58", "O 2.19 3.44 0.94", "O 2.25 -1.79 0.91"], "next_state_found": {"method": "HSE06", "higher_by_eV": {"HSE06": 0.15}, "net_spin_μB": 0, "structure": "One Cl lies between the sites, with 1 O at 1.64 Å and 3 Zr at 2.53 to 2.92 Å. A 3-fold site of O is empty, 2.13 Å from the Cl. A 3-fold site of O is empty, 1.24 Å from the Cl. The two empty sites are 2.85 Å apart."}}, {"method": "HSE06", "charge": 4, "stable_for_fermi_levels_eV": null, "net_spin_μB": 1, "structure": "One Cl lies between the sites, with 7 O at 2.46 to 3.03 Å and 3 Zr at 2.54 to 2.76 Å. A 3-fold site of O is empty, 1.31 Å from the Cl. A 3-fold site of O is empty, 1.86 Å from the Cl. The two empty sites are 2.80 Å apart. Its largest moments, in μB, are 0.80 on O and 0.10 on Cl.", "energy_eV": {"HSE06": 48.054}, "of_which_Kumagai_Oba_correction_eV": 1.324}, {"method": "HSE06", "charge": 3, "stable_for_fermi_levels_eV": [0.22, 3.86], "net_spin_μB": 0, "structure": "One Cl lies between the sites, with 4 Zr at 2.51 to 2.85 Å and 6 O at 2.64 to 3.13 Å. A 3-fold site of O is empty, 1.68 Å from the Cl. A 3-fold site of O is empty, 1.38 Å from the Cl. The two empty sites are 2.80 Å apart.", "energy_eV": {"HSE06": 48.055}, "of_which_Kumagai_Oba_correction_eV": 0.775, "nearest_atoms": ["Cl -0.12 0.33 -0.24", "Zr -1.61 -1.76 -1.49", "O 1.90 -0.22 2.29", "Zr 1.62 1.07 -2.02", "Zr 0.65 1.02 3.47", "Zr -2.12 1.46 1.11", "Zr 1.23 -1.55 0.74", "O -1.09 1.93 2.90", "O 2.53 -0.21 -0.36", "O 0.60 0.07 -3.54", "O -0.62 -2.31 0.38", "O -2.72 -0.12 -0.22", "O -0.22 -3.04 -2.21", "O -0.57 -0.55 4.00", "O -0.77 2.91 0.44", "O -0.15 2.16 -2.30", "O 1.66 2.46 2.12", "O -2.14 -0.23 -2.82", "O -2.98 -0.16 2.37"], "next_state_found": {"method": "HSE06", "higher_by_eV": {"HSE06": 0.07}, "net_spin_μB": 0, "structure": "One Cl lies between the sites, with 4 Zr at 2.44 to 2.94 Å and 8 O at 2.74 to 3.07 Å. A 3-fold site of O is empty, 1.85 Å from the Cl. A 3-fold site of O is empty, 1.27 Å from the Cl. The two empty sites are 2.85 Å apart."}}, {"method": "HSE06", "charge": 2, "stable_for_fermi_levels_eV": [3.86, 4.1], "net_spin_μB": 1, "structure": "One Cl lies 0.92 Å from a 3-fold site of O, with 4 Zr at 2.43 to 3.01 Å and 8 O at 2.70 to 3.12 Å. A 3-fold site of O is empty, 2.19 Å from the Cl. Its largest moments, in μB, are 0.24 on Zr, 0.22 on Zr and 0.14 on Zr.", "energy_eV": {"HSE06": 51.915}, "of_which_Kumagai_Oba_correction_eV": 0.353, "nearest_atoms": ["Cl 0.38 1.02 0.15", "Zr 1.44 -2.18 0.15", "Zr -1.15 -1.72 -2.13", "Zr -1.95 0.48 0.62", "O -2.64 -0.58 -1.04", "O 0.59 -2.73 -1.71", "Zr 1.49 3.31 0.01", "O -0.83 -0.19 2.32", "O 0.72 2.66 -1.97", "Zr 0.95 0.86 2.83", "O 2.34 2.09 1.75", "O 0.03 -0.14 -2.73", "O 2.05 -0.68 1.57", "O 0.14 -3.55 0.87", "O 2.47 -0.56 -1.09", "O 2.97 2.02 -0.88", "O -2.24 -3.25 -0.87", "Zr 1.78 0.96 -2.51", "O -2.30 1.98 -0.84"], "next_state_found": {"method": "HSE06", "higher_by_eV": {"HSE06": 0.03}, "net_spin_μB": 1, "structure": "One Cl lies 0.90 Å from a 3-fold site of O, with 4 Zr at 2.43 to 2.96 Å and 8 O at 2.62 to 2.99 Å. A 3-fold site of O is empty, 2.18 Å from the Cl. Its largest moments, in μB, are 0.25 on Zr, 0.18 on Zr and 0.16 on Zr."}}, {"method": "HSE06", "charge": 1, "stable_for_fermi_levels_eV": [4.1, 4.7], "net_spin_μB": 0, "structure": "One Cl lies between the sites, with 4 Zr at 2.48 to 2.74 Å and 7 O at 2.59 to 3.06 Å. A 3-fold site of O is empty, 1.03 Å from the Cl. A 3-fold site of O is empty, 2.15 Å from the Cl. The two empty sites are 2.80 Å apart.", "energy_eV": {"HSE06": 56.019}, "of_which_Kumagai_Oba_correction_eV": 0.104, "nearest_atoms": ["Cl 0.18 -0.22 0.56", "Zr 1.83 -1.37 -1.31", "Zr -1.12 1.26 -1.02", "Zr -0.62 -0.98 -3.54", "Zr 1.63 1.75 1.32", "Zr -1.68 -1.16 1.90", "O -2.53 0.09 0.14", "O -2.12 0.18 -2.53", "O 1.09 -2.03 -3.17", "O 0.66 2.30 -0.55", "O 2.70 0.14 0.05", "O -0.68 -0.21 3.49", "O 0.07 -2.31 2.23", "O 0.22 3.02 2.06", "O 0.63 -2.89 -0.57", "O 0.55 0.52 -4.24", "O 2.14 0.19 2.69", "O -2.13 2.75 0.34", "O -1.75 -2.53 -2.26"], "next_state_found": {"method": "HSE06", "higher_by_eV": {"HSE06": 0.09}, "net_spin_μB": 0, "structure": "One Cl lies 0.70 Å from a 3-fold site of O, with 4 Zr at 2.45 to 3.15 Å and 8 O at 2.62 to 3.10 Å. A 4-fold site of O is empty, 2.68 Å from the Cl."}}, {"method": "HSE06", "charge": 0, "stable_for_fermi_levels_eV": [4.7, 5.0], "net_spin_μB": 1, "structure": "One Cl lies 0.76 Å from a 3-fold site of O, with 4 Zr at 2.42 to 3.11 Å and 8 O at 2.69 to 3.10 Å. A 3-fold site of O is empty, 2.33 Å from the Cl. Its largest moments, in μB, are 0.49 on Zr.", "energy_eV": {"HSE06": 60.719}, "of_which_Kumagai_Oba_correction_eV": 0, "nearest_atoms": ["Cl 0.38 1.08 0.21", "Zr 1.33 -2.20 0.09", "Zr -1.86 0.19 0.49", "Zr -1.13 -1.73 -2.13", "Zr 1.51 3.27 -0.03", "O 0.59 -2.79 -1.79", "O -2.79 -0.68 -1.21", "Zr 0.94 0.80 2.78", "O 2.39 2.03 1.72", "O -0.82 -0.28 2.33", "O 0.73 2.59 -2.01", "O 0.04 -0.18 -2.79", "O 2.04 -0.73 1.52", "O 0.16 -3.68 0.81", "O 2.98 1.98 -0.93", "O 2.47 -0.59 -1.14", "O -2.28 1.87 -0.93"], "next_state_found": {"method": "HSE06", "higher_by_eV": {"HSE06": 0.07}, "net_spin_μB": 1, "structure": "One Cl lies 0.56 Å from a 3-fold site of O, with 4 Zr at 2.41 to 3.27 Å and 7 O at 2.66 to 3.04 Å. A 4-fold site of O is empty, 2.89 Å from the Cl. Its largest moments, in μB, are 0.27 on Zr and 0.21 on Zr."}}, {"method": "HSE06", "charge": -1, "stable_for_fermi_levels_eV": [5.0, 5.14], "net_spin_μB": 0, "structure": "One Cl lies 0.72 Å from a 3-fold site of O, with 4 Zr at 2.43 to 3.14 Å and 8 O at 2.70 to 3.08 Å. A 3-fold site of O is empty, 2.35 Å from the Cl.", "energy_eV": {"HSE06": 65.716}, "of_which_Kumagai_Oba_correction_eV": 0.036, "nearest_atoms": ["Cl 0.36 1.10 0.22", "Zr -1.84 0.11 0.52", "Zr 1.33 -2.21 0.08", "Zr -1.12 -1.74 -2.12", "Zr 1.52 3.25 -0.03", "O 0.60 -2.80 -1.80", "Zr 0.95 0.78 2.77", "O -2.79 -0.69 -1.23", "O 2.41 2.02 1.71", "O -0.80 -0.29 2.33", "O 0.75 2.57 -2.02", "O 0.06 -0.19 -2.80", "O 2.05 -0.74 1.51", "O 0.18 -3.72 0.80", "O -2.27 1.87 -0.95", "O 3.00 1.96 -0.93"], "next_state_found": {"method": "HSE06", "higher_by_eV": {"HSE06": 0.04}, "net_spin_μB": 0, "structure": "One Cl lies 0.71 Å from a 3-fold site of O, with 4 Zr at 2.42 to 3.11 Å and 7 O at 2.65 to 3.01 Å. A 4-fold site of O is empty, 3.66 Å from the Cl."}}, {"method": "HSE06", "charge": -2, "stable_for_fermi_levels_eV": [5.14, 5.21], "net_spin_μB": 1, "structure": "One Cl lies 0.54 Å from a 3-fold site of O, with 3 Zr at 2.41 to 2.59 Å and 7 O at 2.67 to 3.09 Å. A 4-fold site of O is empty, 2.86 Å from the Cl. Its largest moments, in μB, are 0.23 on Zr, 0.20 on Zr and 0.11 on Zr.", "energy_eV": {"HSE06": 70.857}, "of_which_Kumagai_Oba_correction_eV": 0.256, "nearest_atoms": ["Cl 1.25 -0.33 0.62", "Zr -0.99 -1.25 0.62", "Zr -2.78 1.37 0.30", "Zr -2.32 -0.75 -2.16", "Zr -0.12 1.87 -1.87", "Zr 2.52 1.70 0.24", "O -3.56 0.80 -1.57", "Zr 1.89 -0.80 3.08", "O -1.70 0.37 1.95", "O -0.78 0.41 -3.24", "O 0.44 -2.83 0.14", "O 3.40 0.44 2.00", "O 1.73 0.98 -1.72", "O -1.69 3.02 -0.85", "O 0.13 -1.80 2.72", "O 3.00 -2.29 1.80", "O -2.02 -2.45 -0.87", "O 0.67 2.54 0.06"], "next_state_found": {"method": "HSE06", "higher_by_eV": {"HSE06": 0.09}, "net_spin_μB": 1, "structure": "One Cl lies 0.44 Å from a 3-fold site of O, with 3 Zr at 2.39 to 2.50 Å and 7 O at 2.71 to 3.08 Å. A 4-fold site of O is empty, 2.62 Å from the Cl. Its largest moments, in μB, are 0.38 on Zr."}}, {"method": "HSE06", "charge": -3, "stable_for_fermi_levels_eV": null, "net_spin_μB": 0, "structure": "One Cl lies 0.50 Å from a 3-fold site of O, with 3 Zr at 2.41 to 2.58 Å and 6 O at 2.68 to 2.97 Å. A 4-fold site of O is empty, 2.84 Å from the Cl.", "energy_eV": {"HSE06": 76.183}, "of_which_Kumagai_Oba_correction_eV": 0.601}, {"method": "HSE06", "charge": -4, "stable_for_fermi_levels_eV": null, "net_spin_μB": 1, "structure": "One Cl lies between the sites, with 4 Zr at 2.40 to 2.80 Å and 7 O at 2.55 to 3.04 Å. A 3-fold site of O is empty, 1.04 Å from the Cl. A 4-fold site of O is empty, 2.98 Å from the Cl. The two empty sites are 2.55 Å apart. Its largest moments, in μB, are 0.41 on Zr, 0.28 on Zr and 0.10 on Zr.", "energy_eV": {"HSE06": 81.679}, "of_which_Kumagai_Oba_correction_eV": 1.015}, {"method": "HSE06", "charge": -5, "stable_for_fermi_levels_eV": null, "net_spin_μB": 0, "structure": "One Cl lies 0.57 Å from a 3-fold site of O, with 4 Zr at 2.43 to 3.25 Å and 7 O at 2.71 to 2.89 Å. A 4-fold site of O is empty, 3.59 Å from the Cl.", "energy_eV": {"HSE06": 87.293}, "of_which_Kumagai_Oba_correction_eV": 1.452}], "search": {"charges_tried": [-5, -4, -3, -2, -1, 0, 1, 2, 3, 4, 5, 6, 7], "r2SCAN_relaxations_in_the_small_cell": 962, "r2SCAN_relaxations_in_the_main_cell": 86, "HSE06_relaxations": 66}, "host_crystal": {"lattice": "relaxed in r²SCAN", "primitive_cell_Å": ["5.1540 0.0000 -0.0098", "0.0000 5.2256 0.0000", "-0.8618 0.0000 5.2606"], "atoms_Å": ["Zr 0.9036 0.2201 1.5249", "Zr 3.3885 5.0055 3.7259", "Zr 3.8195 2.8328 1.0956", "Zr 0.4727 2.3927 4.1552", "O -0.1904 3.8812 2.7459", "O 4.4826 1.3444 2.5049", "O 4.0516 1.2684 5.1352", "O 0.2405 3.9572 0.1156", "O 1.6574 0.8734 3.4432", "O 2.6348 4.3522 1.8076", "O 2.2039 3.4861 4.4379", "O 2.0883 1.7394 0.8129"], "static_permittivity_in_r2SCAN_xx_yy_zz": [22.5, 21.0, 16.8], "supercells": {"small": {"atoms": 72, "nearest_image_Å": 9.6}, "main": {"atoms": 144, "nearest_image_Å": 12.5, "matrix": [[-1, -2, -1], [1, -2, 1], [-2, 1, 1]], "k_point": [0.23, -0.23, 0.208]}, "large": {"atoms": 288, "nearest_image_Å": 16}}}, "notes_on_the_results": {"notes_with_values_in_HSE06_unless_they_name_another_method": ["Cl_O–v_O(+5) fits a point charge poorly, so its correction may be off by 0.2 eV, by a rough estimate.", "Cl_O(+3) has a state in which atoms of the host have joined or left their sites, which isn't counted, whether the host or a guest holds the further holes. It would lie under the less positive charges for a Fermi level below 0.82 eV. The state that is given lies 0.54 eV above it.", "Cl_O(+5) has a state in which atoms of the host have joined or left their sites, which isn't counted, whether the host or a guest holds the further holes. It would lie under the less positive charges for a Fermi level below 0.39 eV.", "In HSE06 the host traps a hole by itself, 0.17 eV from the band's edge, so a further one that a defect holds no more than 0.05 eV deeper isn't counted."]}, "run_times": ["search of many r²SCAN relaxations, four at a time, in the small cell, 18 runs (71 to 72 atoms): 758 to 2,048 s each on 16 vCPUs (AMD EPYC, Intel Xeon).", "r²SCAN relaxation, in the main cell, 87 runs: 39 to 371 s each on 8 vCPUs (AMD EPYC, Intel Xeon).", "HSE06 band edges, in the primitive cell (12 atoms): 15 s on 32 vCPUs (AMD EPYC).", "r²SCAN band edges, in the primitive cell, 2 runs (12 atoms): 4 to 33 s each on 32 vCPUs (AMD EPYC).", "HSE06 relaxation, in the main cell, 67 runs: 6 to 36 s each on one H100.", "r²SCAN relaxation, in the large cell, 9 runs: 4 to 12 s each on one H100.", "PBE0 relaxation, in the main cell, 9 runs: 6 to 20 s each on one H100.", "PBE0 band edges, in the primitive cell (12 atoms): 13 s on 32 vCPUs (AMD EPYC)."]}